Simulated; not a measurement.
{"formula": "BaYAuTe3", "space_group": "Cmcm", "property": "refractive index and optical absorption", "method": {"name": "r²SCAN+rVV10 by independent particles, moved to HSE06's gap, without excitons, local fields, phonons or spin–orbit coupling", "program": "dft", "known_error": "In our tests on 54 crystals with direct gaps over 1.2 eV, it missed the refractive index measured below the gap by 3% on average, while Abbe numbers were about a quarter too high, and absorption near the edge was often only half the measured."}, "notes": ["If p, d or f levels of Au and Te form a band edge, spin–orbit coupling mixes them, which can brighten a weak or forbidden transition, though not one that parity forbids, and can shrink the spread between polarisations.", "The onsets share the error of HSE06's gap. In our tests on 150 semiconductors to which it gave 1 to 4 eV, HSE06 missed the measured gap by 0.3 eV on average, and was up to about 1 eV too narrow in ionic ones.", "Coordinates of k are in the reciprocal axes of the conventional cell.", "The remaining notes are on the crystal's structure and ground state.", "Without spin–orbit coupling, a narrow gap in r²SCAN+rVV10 of a compound of Sb, Te, Hg or Tl can be too wide as well as too narrow.", "With spin–orbit coupling a gap in r²SCAN+rVV10 is usually too narrow, so it needn't be nearer the real one than the gap without."], "caution": "Some of these results are doubtful; see the notes after them.", "structure": {"cell": {"a": 4.456, "b": 14.927, "c": 11.406}, "sites": [["Ba", "4c", 0, 0.2424, 0.25], ["Y", "4a", 0, 0, 0], ["Au", "4c", 0, 0.5359, 0.25], ["Te", "4c", 0, 0.9213, 0.25], ["Te", "8f", 0, 0.3597, 0.5506]], "relaxed_in": "r²SCAN+rVV10", "starting_structure": "a calculated one from the Alexandria database"}, "values": {"refractive_index_at_long_wavelengths": 2.97, "electronic_permittivity": 8.82, "refractive_index_at_589_nm": 3.47, "refractive_index_at_589_nm_by_polarisation": {"along a": 3.45, "along b": 3.43, "along c": 3.54}, "birefringence_at_long_wavelengths": 0.092, "birefringence_at_589_nm": 0.116, "abbe_number": null, "onset_of_direct_absorption_at_1_per_μm_eV": 1.88, "onset_above_band_gap_eV": 0.69, "onset_of_direct_absorption_at_10_per_μm_eV": 2.7, "direct_absorption_at_589_nm_per_μm": 3.4, "efficiency_of_an_ideal_solar_cell_0.5_μm_thick_by_direct_absorption_percent": 18.4}, "ground_state": {"method": "r²SCAN+rVV10", "program": "dft", "energy_above_hull_meV_per_atom": 0, "magnetic_order": "none"}, "notes_on_the_results": {"notes": ["Every transition is moved up by 0.37 eV, which makes the least direct gap 1.49 eV, as in HSE06. The band gap in HSE06 is 1.18 eV, and without phonons nothing is absorbed between the two.", "The transition across r²SCAN+rVV10's least direct gap, at a point near k = (0, 0.5, 0), is weak: its Kane energy 2|p|²/m is 0.22 eV, as a mean over polarisations (0.66 along a, 0.00 along b and 0.00 along c). The first transition at that point whose mean Kane energy is 1 eV or more lies 1.10 eV higher.", "Direct absorption that is under 1 per μm, but can still matter in a thick piece, begins at the least direct gap of 1.49 eV.", "Some polarisation reaches 1 per μm at 1.49 eV, and at 2.15 eV all of them do, a spread of 0.66 eV. By axis, it is first reached at 1.49 eV along a, 1.92 eV along b and 2.15 eV along c. In between, the strongest absorption falls back to 1.7 per μm, at 1.77 eV.", "Up to 8 eV, the mean ε₂, smoothed, has a peak of 17 at 3.4 eV.", "Light of 589 nm lies above the direct gap, so the index there is the real part of a complex one, which we haven't tested and which can change fast with the wavelength. The mean index rises by 0.3276 from 656 to 486 nm, for an Abbe number of 7.5, which doesn't count, since the crystal absorbs at or near those wavelengths.", "Sunlight (AM1.5G) offers 40.8 mA/cm² above the band gap of 1.18 eV, of which a film 500 nm thick on a mirror, with no reflection at its front, absorbs 22.8 by direct transitions. With only the radiative loss of a perfect absorber with that gap, a film's efficiency would be 18.4%. With so indirect a gap a real film also absorbs with a phonon's help, as silicon does, and could be far more efficient.", "Spin–orbit coupling, which is left out, narrows the least direct gap by 0.21 eV, and may move the onsets by as much. The absorption at 589 nm could then be much stronger."]}, "run_times": {"this_property": ["HSE06 single point with band energies (12 atoms, 48 k-points, bands at 1 k-point): 43 s on 16 vCPUs (AMD EPYC).", "r²SCAN+rVV10 single point with independent-particle optics, 2 runs (12 atoms, 96 k-points): 58 s (1 k-point for the optics, 40 empty bands) and 14 min (86 empty bands) on 4 vCPUs (AMD EPYC).", "Together these used 71 vCPU-minutes."]}}